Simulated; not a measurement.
{"formula": "Na3Li3HgCl8", "space_group": "R-3m", "property": "refractive index and optical absorption", "method": {"name": "r²SCAN by independent particles, moved to HSE06's gap, without excitons, local fields, phonons or spin–orbit coupling", "program": "dft", "known_error": "In our tests on 54 crystals with direct gaps over 1.2 eV, it missed the refractive index measured below the gap by 3% on average, while Abbe numbers were about a quarter too high, and absorption near the edge was often only half the measured."}, "notes": ["If p, d or f levels of Hg form a band edge, spin–orbit coupling mixes them, which can brighten a weak or forbidden transition, though not one that parity forbids.", "The onsets share the error of HSE06's gap. In our tests on 150 semiconductors to which it gave 1 to 4 eV, HSE06 missed the measured gap by 0.3 eV on average, and was up to about 1 eV too narrow in ionic ones.", "The remaining notes are on the crystal's structure and ground state.", "The gap of a halide in r²SCAN is typically 25 to 35% too narrow, by our tests."], "values": {"refractive_index_at_long_wavelengths": 1.72, "electronic_permittivity": 2.96, "refractive_index_at_589_nm": 1.75, "refractive_index_at_589_nm_by_polarisation": {"across c": 1.76, "along c": 1.74}, "birefringence_at_long_wavelengths": 0.015, "birefringence_at_589_nm": 0.017, "abbe_number": 35, "onset_of_direct_absorption_at_1_per_μm_eV": 4.62, "onset_above_band_gap_eV": 0.72, "onset_of_direct_absorption_at_10_per_μm_eV": 5.17, "direct_absorption_at_589_nm_per_μm": 0, "efficiency_of_an_ideal_solar_cell_0.5_μm_thick_by_direct_absorption_percent": 0.0}, "structure": {"cell": {"a": 7.577, "c": 19.049}, "sites": [["Na", "9d", 0.5, 0, 0.5], ["Li", "9e", 0.5, 0, 0], ["Hg", "3a", 0, 0, 0], ["Cl", "6c", 0, 0, 0.2564], ["Cl", "18h", 0.1631, 0.8369, 0.5892]], "relaxed_in": "r²SCAN", "starting_structure": "a calculated one from the Alexandria database"}, "ground_state": {"method": "r²SCAN", "program": "dft", "energy_above_hull_meV_per_atom": 19, "magnetic_order": "none"}, "notes_on_the_results": {"notes": ["Every transition is moved up by 0.84 eV, which makes the least direct gap 3.90 eV, as in HSE06. That is also its band gap.", "The transition across r²SCAN's least direct gap, at Γ, is forbidden or nearly so: its Kane energy 2|p|²/m is under 0.01 eV. The first transition at that point whose mean Kane energy is 1 eV or more lies 0.74 eV higher.", "Direct absorption that is under 1 per μm, but can still matter in a thick piece, begins at the least direct gap of 3.90 eV.", "The polarisations' onsets lie close together: their spread, from where one reaches 1 per μm to where all do, is 0.08 eV.", "Up to 11 eV, the mean ε₂, smoothed by 0.1 eV, has peaks of 2.2 at 6.0 eV, 1.5 at 7.2 eV and 3.5 at 9.0 eV."]}, "run_times": {"this_property": ["HSE06 single point with band energies (15 atoms, 16 k-points, bands at 2 k-points): 15 s on 16 vCPUs (Intel Xeon).", "r²SCAN single point with independent-particle optics (15 atoms, 4×4×4 k-mesh, 117 bands, k·p interpolation between the k-points): 57 s on 4 vCPUs (Intel Xeon).", "r²SCAN single point with independent-particle optics (15 atoms, 4×4×4 k-mesh, 1 k-point for the optics, 29 empty bands): 14 s on 4 vCPUs (Intel Xeon).", "Together these used 8.7 vCPU-minutes."]}}